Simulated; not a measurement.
{"title": "A matched pair for the selective deposition of HfO₂: Hf(NMe₂)₄, with EtI as the inhibitor, on Ru(0001) and on HfO₂", "precursor": "Hf(NMe₂)₄ [tetrakis(dimethylamido)hafnium]", "inhibitor": "EtI [iodoethane]", "co-reactant": "H₂O [water]", "series": ["Selective deposition: Hf(NMe₂)₄ [tetrakis(dimethylamido)hafnium], after each inhibitor, on two surfaces. The first is bare Ru(0001), and the second is amorphous HfO₂ with 6.7 OH per nm²"], "method": "Plane-wave PAW DFT, on periodic slabs. Learned potentials quenched any glass and proposed the poses and paths, and r²SCAN+rVV10 refined the lowest, so it gives the structures, bond lengths and charges. The other functionals' energies are single points on those structures, with hybrids only where the slab has a gap. A lower pose or path may exist, and only a few sorts of first reaction were searched. On a layer those were up to three sorts at what is left of the surface, and one attack on the inhibitor.", "known_errors": "Such calculations failed our test of whether they predict a measured selectivity. A kinetic rule, which we fixed beforehand, turned their energies into a call of growth on one surface, on the other, or with no selectivity. It was right for 22 of 50 published cases (44%), where always saying “no selectivity” is right for 25. Of the 25 selective cases it got 6 and had 3 backwards, and it called 9 of the other 25 selective. Where all the functionals agreed it was right for 19 of 38. On 24 further cases it got 11, as does that same guess. This tests the slabs, the energies and that rule together, and says nothing of any one energy's accuracy. The simpler comparisons of rates that are given here weren't tested themselves, and neither they nor the methods' agreement should be read as a forecast of whether or where a film grows. Each surface is one small, ideal patch, which is taken to stay as it is. A rate is that of the most reactive site that was found, however scarce, so a face with few such sites can seem as reactive as one with many. Steps, grain boundaries, dirt, later reactions, the precursor's decomposition in the gas and the growth of nuclei are left out, so a ratio of first steps' rates isn't a film's selectivity. This method's transition states missed our check against measurements: r²SCAN+rVV10 put 18 of 19, mostly of small molecules on silicon and metals, lower against the gas than experiments do, and was off by 0.38 eV on average (76% of their mean size, or 3.7 decades in a rate at 250 °C), and rev-vdW-DF2 by 0.30 eV (59%). A second check judged r²SCAN+rVV10's mean errors by pass marks that we fixed beforehand. Its measurements are mostly of small molecules, and its desorptions mostly of weakly bound ones, near 200 K. The 55 free-energy barriers to desorption from metals were 22% off, mostly too high, which passes, but is no better than guessing one value for all (rev-vdW-DF2 was 30% off, mostly too low, and misses). Without Au and Ag r²SCAN+rVV10's error is 32%, which would miss. The 31 on bare oxides and graphite were 18% off, which passes (rev-vdW-DF2 was 29% off, and misses). The 20 prefactors of desorption were 1.5 decades off, mostly too high, which only just passes, but is no better than guessing one value for all. The 16 free-energy barriers to a first reaction on metals were 26% off, mostly too low, which misses (rev-vdW-DF2 was 26% off, mostly too low, and misses). The 14 free-energy barriers to a layer's decomposition on metals were 51% off, mostly too high, which misses, and is no better than guessing one value for all (rev-vdW-DF2 was 50% off, and misses). The worst was four times too high, in a perfect layer that left its fragments no free site, and 3 more layers gave no value. The 10 chances that a precursor reacts at a collision were 4.2 decades off, too high in 8, which misses, and is no better than guessing one value for all (rev-vdW-DF2 was 4.0 decades off, too high in 8, and misses). About half of those references are our estimates from the dose that saturates a face, whereas the calculation is for its best site. The 12 chances that H₂ or CH₄ reacts at a collision with a metal were 1.6 decades off, too high in 12, which passes (rev-vdW-DF2 was 1.0 decades off, too high in 10, and passes). The 43 full layers' densities were 27% off, which misses. On metals the outcome was right for 42 of 43 molecules that react on heating, and 18 of 27 that leave whole, which misses. Another 5 of its slowest cases hadn't ended. No rate was checked for a precursor of Mo, Ru or Hf, on a native oxide, or for any precursor on a layer.", "definitions": "Energies are electronic ones, in eV, with no zero-point term. A binding energy, a top and a reaction energy count from the surface and the molecule apart, and are negative where they lie lower. A reaction's top is its highest saddle, or what stands in for one, and its products may lie higher still. Its barrier is that top above the whole molecule's bound state, as it's given. No barrier was searched between that state and the gas or a path's start, so the desorption barrier is taken as the binding's size. A reaction's values are those of the site where its path was followed, and its product may lie lower at another. A table of the fastest reaction's rates takes each method's own fastest at each temperature. But on a layer each reaction's way in from the gas was followed too, and gives the top where it's the harder step. A layer's loss counts from the intact layer, with any co-reactant apart. It's that of one of the better-held molecules, so a weaker one may go sooner, and the last ones later. A method that has no value for it is given r²SCAN+rVV10's in the fates. Those and the uptakes are a freshly dosed layer's, before any co-reactant. A star marks what is bound to the surface, and ·H a molecule or ligand that has taken up a hydrogen.", "rates": {"about": "Rates are by transition-state theory, from each named method's energies on r²SCAN+rVV10's structures, with a value for each temperature. The spread is the range of the methods' logarithms. rev-vdW-DF2 and optB88-vdW are close kin, so their agreement shows little. Gases are ideal, with their translation, rigid rotation, symmetry number and spin. Calculated vibrations are r²SCAN+rVV10's harmonic ones, of the whole molecule and of the surface's light atoms that it engages. A small imaginary one counts as real, and any under 50 cm⁻¹ is raised to that. Estimated vibrations come from a rule of ours, which turns a gas's rigid motions into soft vibrations and is fitted to calculated ones, so their prefactors are only typical ones. On 919 calculated states, most of them outside that fit, it misses the free energy's thermal part by 12% on average (about 13-fold in a rate at 280 °C), and by far more with bulky ligands, so it's shifted to match a like calculated state where there is one. For a bulky precursor that is bonded or reacting on an insulator's layer, that shift instead comes from fits of ours to how tightly its structure is held, made on about 4,000 calculated states. With each face left out in turn, they miss those states' thermal part by 5% on average (about threefold in a rate at 250 °C). They're less sure in the most crowded states, and at a top that is no saddle. On a conductor's layer the same fits are used, and are less sure, since they were made on insulators. They're corrected there by half of their mean miss on the clean face, for that precursor or else for others. Every site is taken to cover 0.2 nm², to match the calculated one, to ignore its neighbours and to trap each molecule that strikes it while it's empty. Desorption follows from that by detailed balance. “At once” marks a constant over kT/h, about 10¹³ s⁻¹, where this theory fails and no spread is given. A reaction's rate is how fast an unreacted site is converted for good, if that were its only reaction. A product can fall back until its by-product leaves, or until a further step uses it up, which is assumed to take a second. Only the time that a site spends unreacted is counted, so a rate can exceed that step's. A reaction with no barrier, whose product lies below the bound molecule, is taken straight from the gas, with no wait as that molecule, so its rate is an upper limit. A layer's group that leaves as a molecule counts as lost only once it's in the gas. An H atom that splits off an arriving molecule on a metal is assumed not to return. The rate includes the wait for a molecule, so it can't exceed the collisions, and methods that all reach that limit may still differ on the barrier. Tunnelling, other conformers and a weakly bound molecule's free gliding are left out, so the spread isn't the whole error. These are single steps on an ideal face, and not rates of growth.", "celsius": [150, 250, 350], "pressures_Pa": {"precursor": 10, "inhibitor": 100, "co-reactant": 100}}, "surfaces": {"Ru(0001)": {"is": "bare Ru(0001)", "work_function_eV": {"r²SCAN+rVV10": 5.15}}, "HfO₂": {"is": "amorphous HfO₂ with 6.7 OH per nm²", "note": "This is one patch of 1.2 nm² of one glass, whose sites differ from each other and from other patches'.", "slab's_band_edges_from_the_vacuum_eV": {"r²SCAN+rVV10": {"highest_filled": -5.69, "lowest_empty": -1.4}, "HSE06-D3(BJ)": {"highest_filled": -6.39, "lowest_empty": -1.07}}}}, "precursor_on_the_clean_surfaces": {"Ru(0001)": {"cell": "1.01 nm², 64 atoms before the gas, 3×3 k-points and 510 eV", "doubts": ["Some of these results are doubtful; see the notes after them."], "whole_molecule": {"held_by": "3 bonds between its Hf and the face's Ru and 3 bonds between its N and the face's Ru", "shortest_distances_Å": {"its Hf to the face's Ru": 2.85, "its N to the face's Ru": 2.22}, "its_most_stretched_bond": "Hf–N, by 5%", "bader_charge_of_the_bound_molecule_e": 0.01, "binding_energy_eV": {"r²SCAN+rVV10": -4.0, "rev-vdW-DF2": -3.24, "optB88-vdW": -3.21, "spread": "0.79 eV (20%)"}, "vibrations": "calculated", "desorption": {"log10_rate_constant_per_second": {"r²SCAN+rVV10": [-23.9, -14.8, -8.6], "rev-vdW-DF2": [-14.8, -7.4, -2.5], "optB88-vdW": [-14.5, -7.2, -2.3], "spread": [9.4, 7.6, 6.3]}}}, "fastest_reaction_by_r²SCAN+rVV10_at_250_C": {"equation": "Hf(NMe₂)₄ → C₈H₂₃HfN₄* + H*, by C–H scission", "doubts": ["Some of these results are doubtful; see the notes after them."], "sort": "scission of one of its C–H bonds", "lengths_at_its_top_Å": {"C–H, parting": 1.52}, "bader_charge_of_the_gas's_atoms_at_its_end_e": -0.48, "barrier_eV": {"r²SCAN+rVV10": 0.43, "rev-vdW-DF2": 0.4, "optB88-vdW": 0.49, "spread": "0.09 eV (21%)"}, "reaction_energy_eV": {"r²SCAN+rVV10": -4.51, "rev-vdW-DF2": -3.7, "optB88-vdW": -3.55, "spread": "0.96 eV (21%)"}, "vibrations": "calculated", "notes_on_the_results": {"doubts": ["On its path the molecule comes near its periodic image, so the values include that contact."]}}, "log10_rate_of_the_fastest_reaction_per_site_per_second": {"r²SCAN+rVV10": [4.1, 4.1, 4.0], "rev-vdW-DF2": [4.1, 4.1, 4.0], "optB88-vdW": [4.1, 4.1, 4.0], "spread": [0.0, 0.0, 0.0]}, "other_reactions": [{"equation": "Hf(NMe₂)₄ → Hf(NMe₂)₃* + NMe₂*", "doubts": ["Some of these results are doubtful; see the notes after them."], "r²SCAN+rVV10": {"reaction_energy_eV": -3.94}, "notes_on_the_results": {"doubts": ["At 250 °C its product mostly falls back.", "On its path the molecule comes near its periodic image, so the values include that contact."]}}], "notes_on_the_results": {"doubts": ["The bound molecule comes within 2.8 Å of its periodic image, so its energy includes that contact."]}}, "HfO₂": {"cell": "1.19 nm², 105 atoms before the gas, 1×1 k-points and 540 eV", "doubts": ["Some of these results are doubtful; see the notes after them."], "whole_molecule": {"held_by": "1 bond between its Hf and the face's O, 1 bond between its N and the face's Hf and 1 hydrogen bond between its N and the face's H", "shortest_distances_Å": {"its Hf to the face's O": 2.13, "its N to the face's Hf": 2.33, "its N to the face's H": 1.88}, "its_most_stretched_bond": "Hf–N, by 11%", "bader_charge_of_the_bound_molecule_e": 0.07, "binding_energy_eV": {"r²SCAN+rVV10": -2.19, "rev-vdW-DF2": -1.83, "optB88-vdW": -2.14, "HSE06-D3(BJ)": -2.18, "ωB97M-V": -2.24, "spread": "0.41 eV (19%)"}, "vibrations": "calculated", "desorption": {"log10_rate_constant_per_second": {"r²SCAN+rVV10": [-2.5, 2.2, 5.5], "rev-vdW-DF2": [1.7, 5.7, 8.3], "optB88-vdW": [-1.9, 2.7, 5.9], "HSE06-D3(BJ)": [-2.4, 2.3, 5.5], "ωB97M-V": [-3.2, 1.7, 5.0], "spread": [4.9, 4.0, 3.3]}}}, "fastest_reaction_by_r²SCAN+rVV10_at_250_C": {"equation": "O–H* + Hf(NMe₂)₄ → O–Hf(NMe₂)₃* + HNMe₂", "doubts": ["Some of these results are doubtful; see the notes after them."], "sort": "exchange of its NMe₂ with the face's O–H", "lengths_at_its_top_Å": {"O–H, parting": 1.1, "H–N, forming": 1.5, "Hf–O, forming": 2.56}, "barrier_eV": {"r²SCAN+rVV10": 0.13, "rev-vdW-DF2": 0.16, "optB88-vdW": 0.12, "HSE06-D3(BJ)": 0.13, "ωB97M-V": 0.11, "spread": "0.05 eV (38%)"}, "desorption_barrier_of_the_by_product_eV": {"r²SCAN+rVV10": 1.08, "rev-vdW-DF2": 0.94, "optB88-vdW": 1.08, "HSE06-D3(BJ)": 0.92, "ωB97M-V": 1.17, "spread": "0.25 eV (23%)"}, "vibrations": "calculated and estimated", "notes_on_the_results": {"doubts": ["Another proposed path, which might be lower, came to nothing in DFT."]}}, "log10_rate_of_the_fastest_reaction_per_site_per_second": {"r²SCAN+rVV10": [4.1, 4.1, 4.0], "rev-vdW-DF2": [4.1, 4.1, 3.9], "optB88-vdW": [4.1, 4.1, 4.0], "HSE06-D3(BJ)": [4.1, 4.1, 4.0], "ωB97M-V": [4.1, 4.1, 4.0], "spread": [0.0, 0.0, 0.1]}, "other_reactions": [{"equation": "Hf(NMe₂)₄ → HfC₈H₂₄N₄(H)*, with what it took from the face in brackets", "no_result": "DFT followed it, but its top, its product or its rate was unsound, so its values are left out. As calculated it wasn't clearly faster than those that are given, though it might be."}, {"equation": "Hf(NMe₂)₄ → Hf(NMe₂)₃* + NMe₂*", "no_result": "DFT followed it, but its top, its product or its rate was unsound, so its values are left out. As calculated it wasn't clearly faster than those that are given, though it might be."}], "notes_on_the_results": {"doubts": ["The face has rearranged under the bound molecule, in that 1 of its Hf–O bonds parted. The binding includes that, and no barrier to it was searched for."]}}}, "inhibitor_on_the_clean_surfaces": {"Ru(0001)": {"cell": "1.01 nm², 64 atoms before the gas, 3×3 k-points and 510 eV", "whole_molecule": {"held_by": "3 bonds between its I and the face's Ru", "shortest_distances_Å": {"its I to the face's Ru": 2.68}, "its_most_stretched_bond": "C–I, by 4%", "bader_charge_of_the_bound_molecule_e": 0.11, "binding_energy_eV": {"r²SCAN+rVV10": -1.62, "rev-vdW-DF2": -1.41, "optB88-vdW": -1.37, "spread": "0.25 eV (15%)"}, "vibrations": "calculated", "desorption": {"log10_prefactor_per_second_at_250_C": 16.3, "log10_rate_constant_per_second": {"r²SCAN+rVV10": [-2.1, 1.5, 3.8], "rev-vdW-DF2": [0.5, 3.5, 5.5], "optB88-vdW": [0.9, 3.9, 5.9], "spread": [3.0, 2.4, 2.1]}}}, "fastest_reaction_by_r²SCAN+rVV10_at_250_C": {"equation": "EtI → C₂H₄* + I* + H*, in which further bonds part too", "doubts": ["Some of these results are doubtful; see the notes after them."], "sort": "scission of one of its C–H bonds", "lengths_at_its_top_Å": {"C–H, parting": 1.17}, "bader_charge_of_the_gas's_atoms_at_its_end_e": -0.84, "barrier_eV": {"r²SCAN+rVV10": 0.14, "rev-vdW-DF2": 0.12, "optB88-vdW": 0.13, "spread": "0.02 eV (14%)"}, "top_eV": {"r²SCAN+rVV10": -1.48, "rev-vdW-DF2": -1.29, "optB88-vdW": -1.24, "spread": "0.24 eV (16%)"}, "reaction_energy_eV": {"r²SCAN+rVV10": -3.89, "rev-vdW-DF2": -3.39, "optB88-vdW": -3.15, "spread": "0.74 eV (19%)"}, "vibrations": "calculated", "log10_prefactor_per_second_at_250_C": 13.6, "notes_on_the_results": {"doubts": ["Another proposed path, which might be lower, came to nothing in DFT.", "Bonds other than its own changed too, and the energies include that.", "Its reaction energy is that of a lower form of the product, to which no way was calculated."]}}, "log10_rate_of_the_fastest_reaction_per_site_per_second": {"r²SCAN+rVV10": [5.3, 5.3, 5.2], "rev-vdW-DF2": [5.3, 5.3, 5.2], "optB88-vdW": [5.3, 5.3, 5.2], "spread": [0.0, 0.0, 0.0]}, "other_reactions": [{"equation": "EtI → I* + C₂H₅*", "r²SCAN+rVV10": {"reaction_energy_eV": -3.34}}]}, "HfO₂": {"cell": "1.19 nm², 105 atoms before the gas, 1×1 k-points and 540 eV", "whole_molecule": {"held_by": "1 bond between its I and the face's Hf", "shortest_distances_Å": {"its I to the face's Hf": 3.53}, "bader_charge_of_the_bound_molecule_e": 0.03, "binding_energy_eV": {"r²SCAN+rVV10": -0.84, "rev-vdW-DF2": -0.71, "optB88-vdW": -0.89, "HSE06-D3(BJ)": -1.02, "ωB97M-V": -0.92, "spread": "0.31 eV (37%)"}, "vibrations": "calculated", "desorption": {"log10_prefactor_per_second_at_250_C": 16.2, "log10_rate_constant_per_second": {"r²SCAN+rVV10": [7.5, 9.2, 10.3], "rev-vdW-DF2": [9.1, 10.5, 11.4], "optB88-vdW": [6.9, 8.7, 9.9], "HSE06-D3(BJ)": [5.3, 7.4, 8.8], "ωB97M-V": [6.5, 8.4, 9.6], "spread": [3.8, 3.1, 2.6]}}}, "fastest_reaction_by_r²SCAN+rVV10_at_250_C": {"equation": "EtI → I* + C₂H₅*", "sort": "scission of its C–I bond", "lengths_at_its_top_Å": {"C–I, parting": 2.8, "C–O, forming": 2.12, "I–Hf, forming": 3.19}, "bader_charge_of_the_gas's_atoms_at_its_end_e": -0.13, "barrier_eV": {"r²SCAN+rVV10": 1.06, "rev-vdW-DF2": 1.1, "optB88-vdW": 1.11, "HSE06-D3(BJ)": 1.27, "ωB97M-V": 1.32, "spread": "0.26 eV (25%)"}, "top_eV": {"r²SCAN+rVV10": 0.23, "rev-vdW-DF2": 0.39, "optB88-vdW": 0.22, "HSE06-D3(BJ)": 0.24, "ωB97M-V": 0.4, "spread": "0.18 eV (78%)"}, "reaction_energy_eV": {"r²SCAN+rVV10": -1.41, "rev-vdW-DF2": -1.14, "optB88-vdW": -1.27, "HSE06-D3(BJ)": -1.61, "ωB97M-V": -1.46, "spread": "0.47 eV (33%)"}, "vibrations": "calculated and estimated", "log10_prefactor_per_second_at_250_C": 12.8}, "log10_rate_of_the_fastest_reaction_per_site_per_second": {"r²SCAN+rVV10": [-2.0, -1.4, -1.1], "rev-vdW-DF2": [-4.0, -3.0, -2.9], "optB88-vdW": [-1.9, -1.3, -1.4], "HSE06-D3(BJ)": [-2.5, -1.5, -1.0], "ωB97M-V": [-4.1, -3.0, -2.2], "spread": [2.2, 1.7, 1.9]}, "other_reactions": [{"equation": "O–H* + EtI → O–C₂H₅* + HI", "r²SCAN+rVV10": {"reaction_energy_with_the_by_product_in_the_gas_eV": 0.3}}]}}, "inhibitor_layers": {"Ru(0001)": {"form": "a layer of C₂H₄ and I from EtI, held by C–Ru bonds (EtI → C₂H₄* + I* + ½ H₂)", "doubts": ["Some of these results are doubtful; see the notes after them."], "molecules_in_the_cell": 4, "molecules_per_nm2": 2.5, "height_Å": 2.7, "bonds_to_the_face_of_its_largest_fragment": {"C–Ru": {"for_each_molecule": 4.0, "mean_Å": 2.29}}, "share_of_the_face_hidden_from_above": 0.78, "widest_opening_from_above_Å": 2.9, "widest_opening_with_one_missing_Å": 5.2, "energy_of_adding_the_first_eV": {"r²SCAN+rVV10": -3.25, "rev-vdW-DF2": -2.88, "optB88-vdW": -2.7, "spread": "0.55 eV (17%)"}, "notes_on_the_results": {"doubts": ["A lone molecule's first product reacted further as DFT relaxed it, and the layer is of what it became. In a crowded layer that might not happen."]}}, "HfO₂": {"form": "a layer of C₂H₅ and I from EtI, held by C–O bonds (EtI → C₂H₅* + I*)", "molecules_in_the_cell": 2, "molecules_per_nm2": 1.7, "height_Å": 1.7, "bonds_to_the_face_of_its_largest_fragment": {"C–O": {"for_each_molecule": 1.0, "mean_Å": 1.45}}, "share_of_the_face_hidden_from_above": 0.51, "widest_opening_from_above_Å": 4.7, "widest_opening_with_one_missing_Å": 6.7, "face's_protons_left_in_the_cell": {"O–H": 8}, "energy_of_adding_the_first_eV": {"r²SCAN+rVV10": -1.44, "rev-vdW-DF2": -1.13, "optB88-vdW": -1.29, "HSE06-D3(BJ)": -1.66, "ωB97M-V": -1.55, "spread": "0.53 eV (37%)"}, "loss_by_heat": {"equation": "C₂H₅* → C₂H₄ + H*", "top_eV": {"r²SCAN+rVV10": 2.03, "rev-vdW-DF2": 1.92, "optB88-vdW": 1.9, "HSE06-D3(BJ)": 2.23, "ωB97M-V": 2.29, "spread": "0.39 eV (19%)"}, "reaction_energy_with_the_by_product_in_the_gas_eV": {"r²SCAN+rVV10": 1.58, "rev-vdW-DF2": 1.45, "optB88-vdW": 1.5, "HSE06-D3(BJ)": 1.66, "ωB97M-V": 1.51, "spread": "0.21 eV (13%)"}, "vibrations": "calculated", "log10_rate_per_molecule_per_second": {"r²SCAN+rVV10": [-10.1, -5.7, -2.7], "rev-vdW-DF2": [-8.7, -4.6, -1.7], "optB88-vdW": [-8.5, -4.4, -1.6], "HSE06-D3(BJ)": [-12.4, -7.6, -4.2], "ωB97M-V": [-13.2, -8.2, -4.7], "spread": [4.7, 3.8, 3.1]}}, "loss_by_H₂O": {"equation": "C₂H₅* + H₂O → C₂H₆O + H*", "top_eV": {"r²SCAN+rVV10": 1.03, "rev-vdW-DF2": 1.03, "optB88-vdW": 0.96, "HSE06-D3(BJ)": 1.31, "ωB97M-V": 1.28, "spread": "0.35 eV (34%)"}, "reaction_energy_with_the_by_product_in_the_gas_eV": {"r²SCAN+rVV10": 0.22, "rev-vdW-DF2": 0.18, "optB88-vdW": 0.27, "HSE06-D3(BJ)": 0.26, "ωB97M-V": 0.29, "spread": "0.11 eV (50%)"}, "vibrations": "calculated", "log10_rate_per_molecule_per_second": {"r²SCAN+rVV10": [-12.0, -9.4, -7.6], "rev-vdW-DF2": [-12.0, -9.4, -7.6], "optB88-vdW": [-11.1, -8.6, -6.9], "HSE06-D3(BJ)": [-15.3, -12.0, -9.8], "ωB97M-V": [-15.0, -11.8, -9.6], "spread": [4.2, 3.4, 2.9]}}}}, "precursor_on_a_full_layer": {"Ru(0001)": {"cell": "1.57 nm², with 128 atoms in the slab and its layer, 2×2 k-points and a cutoff of 510 eV", "whole_molecule": {"held_by": "no bond or hydrogen bond, going by distances", "shortest_distances_Å": {"its Hf to an inhibitor's C": 3.83}, "height_of_its_Hf_above_the_undisturbed_layer's_highest_heavy_atom_Å": 3.7, "bader_charge_of_the_bound_molecule_e": 0.0, "binding_energy_eV": {"r²SCAN+rVV10": -1.01, "rev-vdW-DF2": -0.81, "optB88-vdW": -1.08, "spread": "0.27 eV (27%)"}, "vibrations": "estimated", "desorption": {"log10_prefactor_per_second_at_250_C": 19.1, "log10_rate_constant_per_second": {"r²SCAN+rVV10": [8.4, 10.5, 11.8], "rev-vdW-DF2": [10.8, 12.4, "at once"], "optB88-vdW": [7.6, 9.8, 11.3], "spread": [3.2, 2.6, null]}}}, "fastest_reaction_by_r²SCAN+rVV10_at_250_C": {"equation": "Hf(NMe₂)₄ → C₈H₂₃HfN₄* + H*, by C–H scission", "doubts": ["Some of these results are doubtful; see the notes after them."], "sort": "scission of one of its C–H bonds", "lengths_at_its_top_Å": {"C–H, parting": 1.91}, "barrier_eV": {"r²SCAN+rVV10": 0.8, "rev-vdW-DF2": 0.83, "optB88-vdW": 0.85, "spread": "0.05 eV (6%)"}, "reaction_energy_eV": {"r²SCAN+rVV10": -0.44, "rev-vdW-DF2": -0.2, "optB88-vdW": -0.43, "spread": "0.24 eV (55%)"}, "vibrations": "estimated", "log10_prefactor_per_second_at_250_C": 11.9, "notes_on_the_results": {"doubts": ["By r²SCAN+rVV10 at 250 °C its H could return within a second, so its rate holds only if that H is carried off."]}}, "log10_rate_of_the_fastest_reaction_per_site_per_second": {"r²SCAN+rVV10": [0.2, -0.5, -0.9], "rev-vdW-DF2": [-2.4, -2.6, -2.7], "optB88-vdW": [0.4, -0.3, -0.8], "spread": [2.8, 2.3, 1.9]}}, "HfO₂": {"note": "These take the layer as given, though r²SCAN+rVV10 doesn't show it to stay at 150 °C.", "cell": "1.19 nm², with 121 atoms in the slab and its layer, 1×1 k-points and a cutoff of 540 eV", "doubts": ["Some of these results are doubtful; see the notes after them."], "not_searched": ["The clean face's reaction Hf(NMe₂)₄ → Hf(NMe₂)₃* + NMe₂* wasn't searched here."], "whole_molecule": {"held_by": "bonding of its N to the face's Hf, bonding of its Hf to the face's O and bonding of its Hf to an inhibitor's I", "shortest_distances_Å": {"its Hf to an inhibitor's I": 3.16, "its Hf to the face's O": 2.32, "its N to the face's Hf": 2.27}, "height_of_its_Hf_above_the_undisturbed_layer's_highest_heavy_atom_Å": 0.8, "bader_charge_of_the_bound_molecule_e": 0.03, "binding_energy_eV": {"r²SCAN+rVV10": -0.97, "rev-vdW-DF2": -0.64, "optB88-vdW": -1.02, "HSE06-D3(BJ)": -0.97, "ωB97M-V": -1.18, "spread": "0.54 eV (56%)"}, "vibrations": "estimated", "desorption": {"log10_rate_constant_per_second": {"r²SCAN+rVV10": ["at once", "at once", "at once"], "rev-vdW-DF2": ["at once", "at once", "at once"], "optB88-vdW": ["at once", "at once", "at once"], "HSE06-D3(BJ)": ["at once", "at once", "at once"], "ωB97M-V": [11.6, "at once", "at once"]}}}, "fastest_reaction_by_r²SCAN+rVV10_at_250_C": {"equation": "O–H* + Hf(NMe₂)₄ → O–Hf(NMe₂)₃* + HNMe₂", "doubts": ["Some of these results are doubtful; see the notes after them."], "sort": "exchange of its NMe₂ with the face's O–H", "lengths_at_its_top_Å": {"O–H, parting": 1.11, "H–N, forming": 1.5, "Hf–O, forming": 2.28}, "barrier_eV": "Its top lies below the bound state that is given.", "desorption_barrier_of_the_by_product_eV": {"r²SCAN+rVV10": 1.14, "rev-vdW-DF2": 0.93, "optB88-vdW": 1.1, "HSE06-D3(BJ)": 1.01, "ωB97M-V": 1.22, "spread": "0.29 eV (25%)"}, "vibrations": "estimated", "notes_on_the_results": {"doubts": ["Other bonds changed too, or an inhibitor was pushed up, and the energies include that."]}}, "log10_rate_of_the_fastest_reaction_per_site_per_second": {"r²SCAN+rVV10": [4.1, 4.1, 4.0], "rev-vdW-DF2": [4.1, 4.1, 3.6], "optB88-vdW": [4.1, 4.1, 4.0], "HSE06-D3(BJ)": [4.1, 4.1, 4.0], "ωB97M-V": [4.1, 4.1, 4.0], "spread": [0.0, 0.0, 0.4]}, "other_reactions": [{"doubts": ["Some of these results are doubtful; see the notes after them."], "notes_on_the_results": {"doubts": ["Its top is a constrained structure, and no saddle.", "Its top is a structure with its bonds held at the far end of the learned potential's path, which was still rising there.", "A bond is held shorter in its top than in its product, which may raise that top.", "Other bonds changed too, or an inhibitor was pushed up, and the energies include that."]}}], "notes_on_the_results": {"doubts": ["The bound precursor comes within 2.9 Å of its periodic image, so its energy includes that contact.", "Other bonds changed too, or an inhibitor was pushed up, and the energies include that."]}}}, "precursor_on_a_layer_with_one_molecule_missing": {"Ru(0001)": {"cell": "1.57 nm², with 121 atoms in the slab and its layer, 2×2 k-points and a cutoff of 510 eV", "doubts": ["Some of these results are doubtful; see the notes after them."], "whole_molecule": {"held_by": "bonding of its Hf to the face's Ru, bonding of its N to the face's Ru and bonding of its Hf to an inhibitor's I", "shortest_distances_Å": {"its N to the face's Ru": 2.21, "its Hf to the face's Ru": 2.86}, "height_of_its_Hf_above_the_undisturbed_layer's_highest_heavy_atom_Å": 0.4, "bader_charge_of_the_bound_molecule_e": 0.05, "binding_energy_eV": {"r²SCAN+rVV10": -1.28, "rev-vdW-DF2": -0.69, "optB88-vdW": -0.82, "spread": "0.59 eV (46%)"}, "vibrations": "estimated", "desorption": {"log10_rate_constant_per_second": {"r²SCAN+rVV10": [10.2, "at once", "at once"], "rev-vdW-DF2": ["at once", "at once", "at once"], "optB88-vdW": ["at once", "at once", "at once"]}}}, "fastest_reaction_by_r²SCAN+rVV10_at_250_C": {"equation": "Hf(NMe₂)₄ → C₈H₂₃HfN₄* + H*, by C–H scission", "doubts": ["Its product was made from a whole precursor that had reached the metal, by moving one H atom, and no path to that form was searched.", "Some of these results are doubtful; see the notes after them."], "sort": "scission of one of its C–H bonds", "lengths_at_its_top_Å": {"C–H, parting": 1.59}, "barrier_eV": {"r²SCAN+rVV10": 0.55, "rev-vdW-DF2": 0.26, "optB88-vdW": 0.25, "spread": "0.30 eV (55%)"}, "reaction_energy_eV": {"r²SCAN+rVV10": -1.56, "rev-vdW-DF2": -0.98, "optB88-vdW": -1.04, "spread": "0.58 eV (37%)"}, "vibrations": "estimated", "notes_on_the_results": {"doubts": ["By r²SCAN+rVV10 at 250 °C its H could return within a second, so its rate holds only if that H is carried off.", "The search moved inhibitors by up to 2.1 Å across the face, and the energies include that. No barrier to those moves was calculated, so the layer may block more than this shows."]}}, "other_reactions": [{"equation": "Hf(NMe₂)₄ → Hf(NMe₂)₃* + NMe₂*", "doubts": ["Some of these results are doubtful; see the notes after them."], "r²SCAN+rVV10": {"reaction_energy_eV": -1.2}, "notes_on_the_results": {"doubts": ["At 250 °C its product mostly falls back.", "The search moved inhibitors by up to 1.5 Å across the face, and the energies include that. No barrier to those moves was calculated, so the layer may block more than this shows."]}}, {"equation": "[I]* + Hf(NMe₂)₄ → NMe₂* + [I]Hf(NMe₂)₃, where the inhibitor's group is in square brackets", "doubts": ["Some of these results are doubtful; see the notes after them."], "notes_on_the_results": {"doubts": ["The surface without what leaves was built afresh from the undisturbed layer, which gave a lower form than the search's own. No path to that form was searched."]}}], "notes_on_the_results": {"doubts": ["The search moved inhibitors by up to 2.1 Å across the face, and the energies include that. No barrier to those moves was calculated, so the layer may block more than this shows."]}}, "HfO₂": {"note": "These take the layer as given, though r²SCAN+rVV10 doesn't show it to stay at 150 °C.", "cell": "1.19 nm², with 113 atoms in the slab and its layer, 1×1 k-points and a cutoff of 540 eV", "doubts": ["Some of these results are doubtful; see the notes after them."], "not_searched": ["The clean face's reaction Hf(NMe₂)₄ → Hf(NMe₂)₃* + NMe₂* wasn't searched here."], "whole_molecule": {"held_by": "bonding of its Hf to the face's O, bonding of its N to the face's Hf and hydrogen bonding of its N to the face's H", "shortest_distances_Å": {"its N to the face's H": 1.72, "its N to the face's Hf": 2.38, "its Hf to the face's O": 2.29}, "height_of_its_Hf_above_the_undisturbed_layer's_highest_heavy_atom_Å": -0.8, "bader_charge_of_the_bound_molecule_e": 0.1, "binding_energy_eV": {"r²SCAN+rVV10": -1.57, "rev-vdW-DF2": -1.14, "optB88-vdW": -1.62, "HSE06-D3(BJ)": -1.73, "ωB97M-V": -1.74, "spread": "0.60 eV (38%)"}, "vibrations": "estimated", "desorption": {"log10_prefactor_per_second_at_250_C": 24.0, "log10_rate_constant_per_second": {"r²SCAN+rVV10": [6.7, 10.0, 12.2], "rev-vdW-DF2": [11.7, "at once", "at once"], "optB88-vdW": [6.0, 9.5, 11.8], "HSE06-D3(BJ)": [4.8, 8.5, 10.9], "ωB97M-V": [4.6, 8.4, 10.9], "spread": [7.1, null, null]}}}, "fastest_reaction_by_r²SCAN+rVV10_at_250_C": {"equation": "O–H* + Hf(NMe₂)₄ → O–Hf(NMe₂)₃* + HNMe₂", "doubts": ["Some of these results are doubtful; see the notes after them."], "sort": "exchange of its NMe₂ with the face's O–H", "lengths_at_its_top_Å": {"O–H, parting": 1.05, "H–N, forming": 1.59, "Hf–O, forming": 2.36}, "barrier_eV": {"r²SCAN+rVV10": 0.47, "rev-vdW-DF2": 0.43, "optB88-vdW": 0.44, "HSE06-D3(BJ)": 0.48, "ωB97M-V": 0.48, "spread": "0.05 eV (11%)"}, "desorption_barrier_of_the_by_product_eV": {"r²SCAN+rVV10": 0.88, "rev-vdW-DF2": 0.61, "optB88-vdW": 0.77, "HSE06-D3(BJ)": 0.79, "ωB97M-V": 1.07, "spread": "0.46 eV (52%)"}, "vibrations": "calculated and estimated", "log10_prefactor_per_second_at_250_C": 14.3, "notes_on_the_results": {"doubts": ["Other bonds changed too, or an inhibitor was pushed up, and the energies include that."]}}, "other_reactions": [{"equation": "Hf(NMe₂)₄ → HfC₈H₂₄N₄(H)*, with what it took from the face in brackets", "doubts": ["Some of these results are doubtful; see the notes after them."], "r²SCAN+rVV10": {"reaction_energy_eV": -2.35}, "notes_on_the_results": {"doubts": ["No barrier was found.", "At 250 °C its product mostly falls back.", "That nothing hinders its way from the gas is the learned potential's finding alone."]}}, {"doubts": ["Some of these results are doubtful; see the notes after them."], "notes_on_the_results": {"doubts": ["Its top is a constrained structure, and no saddle.", "Its top is a structure with its reacting bonds held near the proposed lengths, since DFT's own scan from there met no smooth crest (a tenth of such scans rose by over 0.2 eV and then fell).", "A bond is held shorter in its top than in its product, which may raise that top.", "Other bonds changed too, or an inhibitor was pushed up, and the energies include that."]}}], "notes_on_the_results": {"doubts": ["Other bonds changed too, or an inhibitor was pushed up, and the energies include that."]}}}, "comparison": {"about": "These are calculated steps on ideal slabs, and no forecast of whether or where a film grows, even where the methods agree. A rule that we built on such steps called 22 of 50 published cases of selective deposition rightly (44%), where always saying “no selectivity” gets 25. What follows comes from the same states as the rates above. The precursor's uptake is how often an empty site gains it for at least a second. Where the bound molecule stays that long, every collision is assumed to count, less any that a calculated saddle before that state turns back. Otherwise it's the collisions times the chance of its likeliest reaction that leaves its central atom there. It has a range where a product can fall back or carry that atom off, or where the whole molecule, if it ignored its neighbours, would fill most sites but leaves within a second, as the further step that uses that state up takes a second or no time. Where r²SCAN+rVV10 has a by-product leave within that second, its calculated exit is the further step, and gives no range. By our own criterion the inhibitor stays where a lone molecule takes the layer's form within 100 s at 100 Pa, and then can't return to the gas within a second. A form that loses an H to a metal, or an acidic one to a bare metallic nitride's N or a metal's adsorbed O (whose hop to the metal is assumed), stays instead unless it's over 0.2 eV uphill in free energy, with that H adsorbed or gone as H₂ at 0.1 Pa, and always where we lack the H's energy. The layer is then taken to be complete, unless heat removes one of its molecules, or takes one over the top of a scission on a metal (other than a β hydrogen's), within a second, which may only thin it, and the precursor then has no rate. Nor has it where a form that wouldn't last crosses such a top, or loses one of two fragments other than H, sooner than it returns to the gas. Otherwise, where no form stays the surface is taken to be clean, though a few molecules may still break there, and where only another form does, whose layer wasn't calculated, the precursor has no rate. A layer is full by our own cut-off on what a further molecule gains, and a missing molecule's site is as it was before the inhibitor came. Further bonds, cross-links and reactions of a molecule's leftover ligands are left out, and only a few sorts of loss were searched. A form that has given off a by-product is assumed not to return, though on a hydroxylated oxide it might, by taking a neighbouring OH's proton.", "the_inhibitor's_fate": {"Ru(0001)": {"note": "These leave out its decomposition, which has no calculated rate.", "r²SCAN+rVV10": ["stays as fragments unless it decomposes", "stays as fragments unless it decomposes", "stays as fragments unless it decomposes"], "rev-vdW-DF2": ["stays as fragments unless it decomposes", "stays as fragments unless it decomposes", "stays as fragments unless it decomposes"], "optB88-vdW": ["stays as fragments unless it decomposes", "stays as fragments unless it decomposes", "stays as fragments unless it decomposes"]}, "HfO₂": {"r²SCAN+rVV10": ["reacts too slowly to stay", "stays", "stays but may not fill its layer"], "rev-vdW-DF2": ["reacts too slowly to stay", "reacts too slowly to stay", "doesn't stay"], "optB88-vdW": ["stays", "stays", "stays in another form"], "HSE06-D3(BJ)": ["reacts too slowly to stay", "stays", "stays"], "ωB97M-V": ["reacts too slowly to stay", "reacts too slowly to stay", "reacts too slowly to stay"]}}, "log10_of_the_precursor's_uptake_on_Ru(0001)_over_that_on_HfO₂": {"without the inhibitor": {"r²SCAN+rVV10": [0.0, 0.0, 0.0], "rev-vdW-DF2": [0.0, 0.0, 0.2], "optB88-vdW": [0.0, 0.0, 0.0], "spread": [0.0, 0.0, 0.2]}}, "at_250_C": {"the inhibitor": "By r²SCAN+rVV10, on Ru(0001) the inhibitor stays as fragments unless it decomposes, and on HfO₂ it stays. On Ru(0001) the layer is of what a lone molecule went on to become (EtI → C₂H₄* + I* + ½ H₂) after scission of one of its C–H bonds, which might not happen in a crowd. On Ru(0001) one more molecule would still lower the free energy, by about 0.3 eV, so a real layer may be denser, and may block better. On Ru(0001) no rate is given for the layer's loss by heat or H₂O. By rev-vdW-DF2 and ωB97M-V, on HfO₂ it reacts too slowly to stay. The film's own surface is like HfO₂, so in this model further doses of the inhibitor would fare on the film as they do there.", "without the inhibitor": "By r²SCAN+rVV10, on Ru(0001) the precursor binds by 4.0 eV and stays, and is assumed to be taken up at every collision, which is an upper limit, as any barrier on its way in is left out. On HfO₂ the precursor is taken up by reacting (O–H* + Hf(NMe₂)₄ → O–Hf(NMe₂)₃* + HNMe₂), at about 10^4 s⁻¹. Its calculated uptake is within tenfold on the two by all 3 methods. It's over 1 s⁻¹ on both by all 3 methods."}}}